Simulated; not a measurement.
{"series": "the vacancy at site 137 in a stack of orthorhombic Hf₀.₅Zr₀.₅O₂(100) on amorphous Al₂O₃, and in stacks of the same bonding, by the share of Zr among Hf and Zr", "what_changes": "the share of Zr among Hf and Zr", "about": "These values are gathered from the members' own records, and the series may have further members that aren't given here. A pair of members is compared in the methods that have both. The methods disagree on it if two put it in opposite orders, each by more than any stated margin, and it's otherwise too close to tell if one is within that margin. Signs are counted likewise. A percentage is null where the mean size is within the margin. Agreement between methods doesn't show that they're right.", "quantities": [{"quantity": "the level +2/+1, in eV over the valence edge that each member names", "methods_and_checks": ["Plane-wave PAW DFT, with waves that fade out about a cutoff of 510 eV and end at 561, the one k-point (¼, ¼, ¼) and 0.01 eV of Gaussian smearing. The meta-GGA r²SCAN and the screened hybrid HSE06 each relaxed all the atoms, at a fixed lattice. Each cell is a periodic stack of 200 to 350 atoms or so, and a charge's images are corrected for in a model of layered dielectrics. Each charge has the lowest form that a search found near that site with the charge kept at the defect. Where a level lies outside the stack's gap, one of its charges is only metastable, and may lie several eV over a form that gives its carrier to the bands. A layer's band edges are calculated apart, in the same functional on a k-mesh, and lined up by the potential at its inner atoms. They are the bulk material's, and lack a thin layer's confinement, though a monolayer's are those of the lone sheet. A crystal's have r²SCAN's shift from spin–orbit coupling, which nothing else has, and a glass's lie in the tails of its bands. Against 10 measured levels of dangling bonds at Si and SiC under SiO₂, HSE06 was 0.58 eV off on average (28% of the gap). That failed our check, as it did no better between like cases than predicting no change. On Si its +1/0 levels were on average 0.31 eV too low (28%), and its 0/−1 levels 0.13 eV too high (12%). On SiC those of a C adatom over a second-layer C, which may not be the measured centre, were 2.01 eV too high (62%). Against 46 measured levels of main-group defects in bulk crystals, placed in the middle of such stacks' channels, HSE06 gave a value for 43, and was 0.13 eV off on average (7% of the gap). That missed our marks, but beat predicting no change between like cases. Against 24 measured levels of transition metals placed likewise, HSE06 was 0.18 eV off on average (13% of the gap). That passed our check. Against 9 measured levels in insulators, which are less surely assigned, HSE06 gave a value for 7, and was 0.54 eV off on average (8% of the insulator's calculated gap), mostly too low. That missed our marks, but beat predicting no change between like cases. Against 36 measured valence offsets at insulators, HSE06 was 0.73 eV off on average (36% of their size), mostly too low. That missed our marks, but beat predicting no change between like cases. HSE06's isotropic hyperfine couplings were a median of 22% from 9 measured ones. That missed our marks, but beat predicting no change between like cases. No vacancy was annealed. An ionic glass can close up around an ionised one, so charge +2 may reach lower forms, which would raise its levels. In two bulk cells of amorphous IGZO, anneals gained 0.5 to 0.9 eV, though much of that may have been the glass's own ageing."], "members": [{"member": "0%: a vacancy of O, 0.8 Å into the orthorhombic HfO₂ from interface 1, orthorhombic HfO₂(100) under amorphous Al₂O₃ (at O137, which was bonded to two Hf and one Al), from the valence edge of orthorhombic HfO₂", "HSE06": 4.52, "HISS": 5.21, "TASK": 4.09, "r²SCAN": 3.69}, {"member": "50%: a vacancy of O, 0.8 Å into the orthorhombic Hf₀.₅Zr₀.₅O₂ from interface 1, orthorhombic Hf₀.₅Zr₀.₅O₂(100) under amorphous Al₂O₃ (at O137, which was bonded to one Al, one Hf and one Zr), from the valence edge of orthorhombic Hf₀.₅Zr₀.₅O₂", "HSE06": 4.49, "HISS": 5.18, "TASK": 4.02, "r²SCAN": 3.65}], "agreement": {"margin": 0.05, "HISS against HSE06": {"on_each_member's_sign": {"agree": 2, "disagree": 0}, "on_each_pair's_order": {"agree": 0, "disagree": 0, "too_close_to_tell": 1}, "mean_difference": 0.69, "mean_absolute_difference_as_percent_of_the_mean_size": 15.3, "mean_absolute_difference_in_changes_between_members_as_percent_of_their_mean_size": null}, "TASK against HSE06": {"on_each_member's_sign": {"agree": 2, "disagree": 0}, "on_each_pair's_order": {"agree": 0, "disagree": 0, "too_close_to_tell": 1}, "mean_difference": -0.45, "mean_absolute_difference_as_percent_of_the_mean_size": 10.0, "mean_absolute_difference_in_changes_between_members_as_percent_of_their_mean_size": null}, "r²SCAN against HSE06": {"on_each_member's_sign": {"agree": 2, "disagree": 0}, "on_each_pair's_order": {"agree": 0, "disagree": 0, "too_close_to_tell": 1}, "mean_difference": -0.835, "mean_absolute_difference_as_percent_of_the_mean_size": 18.5, "mean_absolute_difference_in_changes_between_members_as_percent_of_their_mean_size": null}}}, {"quantity": "the level +1/0, in eV over the valence edge that each member names", "methods_and_checks": ["Plane-wave PAW DFT, with waves that fade out about a cutoff of 510 eV and end at 561, the one k-point (¼, ¼, ¼) and 0.01 eV of Gaussian smearing. The meta-GGA r²SCAN and the screened hybrid HSE06 each relaxed all the atoms, at a fixed lattice. Each cell is a periodic stack of 200 to 350 atoms or so, and a charge's images are corrected for in a model of layered dielectrics. Each charge has the lowest form that a search found near that site with the charge kept at the defect. Where a level lies outside the stack's gap, one of its charges is only metastable, and may lie several eV over a form that gives its carrier to the bands. A layer's band edges are calculated apart, in the same functional on a k-mesh, and lined up by the potential at its inner atoms. They are the bulk material's, and lack a thin layer's confinement, though a monolayer's are those of the lone sheet. A crystal's have r²SCAN's shift from spin–orbit coupling, which nothing else has, and a glass's lie in the tails of its bands. Against 10 measured levels of dangling bonds at Si and SiC under SiO₂, HSE06 was 0.58 eV off on average (28% of the gap). That failed our check, as it did no better between like cases than predicting no change. On Si its +1/0 levels were on average 0.31 eV too low (28%), and its 0/−1 levels 0.13 eV too high (12%). On SiC those of a C adatom over a second-layer C, which may not be the measured centre, were 2.01 eV too high (62%). Against 46 measured levels of main-group defects in bulk crystals, placed in the middle of such stacks' channels, HSE06 gave a value for 43, and was 0.13 eV off on average (7% of the gap). That missed our marks, but beat predicting no change between like cases. Against 24 measured levels of transition metals placed likewise, HSE06 was 0.18 eV off on average (13% of the gap). That passed our check. Against 9 measured levels in insulators, which are less surely assigned, HSE06 gave a value for 7, and was 0.54 eV off on average (8% of the insulator's calculated gap), mostly too low. That missed our marks, but beat predicting no change between like cases. Against 36 measured valence offsets at insulators, HSE06 was 0.73 eV off on average (36% of their size), mostly too low. That missed our marks, but beat predicting no change between like cases. HSE06's isotropic hyperfine couplings were a median of 22% from 9 measured ones. That missed our marks, but beat predicting no change between like cases. No vacancy was annealed. An ionic glass can close up around an ionised one, so charge +2 may reach lower forms, which would raise its levels. In two bulk cells of amorphous IGZO, anneals gained 0.5 to 0.9 eV, though much of that may have been the glass's own ageing."], "members": [{"member": "0%: a vacancy of O, 0.8 Å into the orthorhombic HfO₂ from interface 1, orthorhombic HfO₂(100) under amorphous Al₂O₃ (at O137, which was bonded to two Hf and one Al), from the valence edge of orthorhombic HfO₂", "HSE06": 4.65, "HISS": 5.36, "TASK": 4.31, "r²SCAN": 3.91}, {"member": "50%: a vacancy of O, 0.8 Å into the orthorhombic Hf₀.₅Zr₀.₅O₂ from interface 1, orthorhombic Hf₀.₅Zr₀.₅O₂(100) under amorphous Al₂O₃ (at O137, which was bonded to one Al, one Hf and one Zr), from the valence edge of orthorhombic Hf₀.₅Zr₀.₅O₂", "HSE06": 4.63, "HISS": 5.34, "TASK": 4.27, "r²SCAN": 3.9}], "agreement": {"margin": 0.05, "HISS against HSE06": {"on_each_member's_sign": {"agree": 2, "disagree": 0}, "on_each_pair's_order": {"agree": 0, "disagree": 0, "too_close_to_tell": 1}, "mean_difference": 0.71, "mean_absolute_difference_as_percent_of_the_mean_size": 15.3, "mean_absolute_difference_in_changes_between_members_as_percent_of_their_mean_size": null}, "TASK against HSE06": {"on_each_member's_sign": {"agree": 2, "disagree": 0}, "on_each_pair's_order": {"agree": 0, "disagree": 0, "too_close_to_tell": 1}, "mean_difference": -0.35, "mean_absolute_difference_as_percent_of_the_mean_size": 7.5, "mean_absolute_difference_in_changes_between_members_as_percent_of_their_mean_size": null}, "r²SCAN against HSE06": {"on_each_member's_sign": {"agree": 2, "disagree": 0}, "on_each_pair's_order": {"agree": 0, "disagree": 0, "too_close_to_tell": 1}, "mean_difference": -0.735, "mean_absolute_difference_as_percent_of_the_mean_size": 15.8, "mean_absolute_difference_in_changes_between_members_as_percent_of_their_mean_size": null}}}, {"quantity": "the formation energy of charge +2, in eV, with atoms exchanged with their elements and the Fermi level at the valence edge that each member names", "methods_and_checks": ["Plane-wave PAW DFT, with waves that fade out about a cutoff of 510 eV and end at 561, the one k-point (¼, ¼, ¼) and 0.01 eV of Gaussian smearing. The meta-GGA r²SCAN and the screened hybrid HSE06 each relaxed all the atoms, at a fixed lattice. Each cell is a periodic stack of 200 to 350 atoms or so, and a charge's images are corrected for in a model of layered dielectrics. Each charge has the lowest form that a search found near that site with the charge kept at the defect. Where a level lies outside the stack's gap, one of its charges is only metastable, and may lie several eV over a form that gives its carrier to the bands. A layer's band edges are calculated apart, in the same functional on a k-mesh, and lined up by the potential at its inner atoms. They are the bulk material's, and lack a thin layer's confinement, though a monolayer's are those of the lone sheet. A crystal's have r²SCAN's shift from spin–orbit coupling, which nothing else has, and a glass's lie in the tails of its bands. Against 10 measured levels of dangling bonds at Si and SiC under SiO₂, HSE06 was 0.58 eV off on average (28% of the gap). That failed our check, as it did no better between like cases than predicting no change. On Si its +1/0 levels were on average 0.31 eV too low (28%), and its 0/−1 levels 0.13 eV too high (12%). On SiC those of a C adatom over a second-layer C, which may not be the measured centre, were 2.01 eV too high (62%). Against 46 measured levels of main-group defects in bulk crystals, placed in the middle of such stacks' channels, HSE06 gave a value for 43, and was 0.13 eV off on average (7% of the gap). That missed our marks, but beat predicting no change between like cases. Against 24 measured levels of transition metals placed likewise, HSE06 was 0.18 eV off on average (13% of the gap). That passed our check. Against 9 measured levels in insulators, which are less surely assigned, HSE06 gave a value for 7, and was 0.54 eV off on average (8% of the insulator's calculated gap), mostly too low. That missed our marks, but beat predicting no change between like cases. Against 36 measured valence offsets at insulators, HSE06 was 0.73 eV off on average (36% of their size), mostly too low. That missed our marks, but beat predicting no change between like cases. HSE06's isotropic hyperfine couplings were a median of 22% from 9 measured ones. That missed our marks, but beat predicting no change between like cases. No vacancy was annealed. An ionic glass can close up around an ionised one, so charge +2 may reach lower forms, which would raise its levels. In two bulk cells of amorphous IGZO, anneals gained 0.5 to 0.9 eV, though much of that may have been the glass's own ageing."], "members": [{"member": "0%: a vacancy of O, 0.8 Å into the orthorhombic HfO₂ from interface 1, orthorhombic HfO₂(100) under amorphous Al₂O₃ (at O137, which was bonded to two Hf and one Al), from the valence edge of orthorhombic HfO₂", "HSE06": -2.73, "HISS": -3.69, "r²SCAN": -0.87}, {"member": "50%: a vacancy of O, 0.8 Å into the orthorhombic Hf₀.₅Zr₀.₅O₂ from interface 1, orthorhombic Hf₀.₅Zr₀.₅O₂(100) under amorphous Al₂O₃ (at O137, which was bonded to one Al, one Hf and one Zr), from the valence edge of orthorhombic Hf₀.₅Zr₀.₅O₂", "HSE06": -2.74, "HISS": -3.69, "r²SCAN": -0.92}], "agreement": {"margin": 0.05, "all methods": {"on_each_member's_sign": {"agree": 2, "disagree": 0}, "on_each_pair's_order": {"agree": 0, "disagree": 0, "too_close_to_tell": 1}}, "HISS against HSE06": {"on_each_member's_sign": {"agree": 2, "disagree": 0}, "on_each_pair's_order": {"agree": 0, "disagree": 0, "too_close_to_tell": 1}, "mean_difference": -0.955, "mean_absolute_difference_as_percent_of_the_mean_size": 34.9, "mean_absolute_difference_in_changes_between_members_as_percent_of_their_mean_size": null}, "r²SCAN against HSE06": {"on_each_member's_sign": {"agree": 2, "disagree": 0}, "on_each_pair's_order": {"agree": 0, "disagree": 0, "too_close_to_tell": 1}, "mean_difference": 1.84, "mean_absolute_difference_as_percent_of_the_mean_size": 67.3, "mean_absolute_difference_in_changes_between_members_as_percent_of_their_mean_size": null}}}, {"quantity": "the formation energy of charge +1, in eV, with atoms exchanged with their elements and the Fermi level at the valence edge that each member names", "methods_and_checks": ["Plane-wave PAW DFT, with waves that fade out about a cutoff of 510 eV and end at 561, the one k-point (¼, ¼, ¼) and 0.01 eV of Gaussian smearing. The meta-GGA r²SCAN and the screened hybrid HSE06 each relaxed all the atoms, at a fixed lattice. Each cell is a periodic stack of 200 to 350 atoms or so, and a charge's images are corrected for in a model of layered dielectrics. Each charge has the lowest form that a search found near that site with the charge kept at the defect. Where a level lies outside the stack's gap, one of its charges is only metastable, and may lie several eV over a form that gives its carrier to the bands. A layer's band edges are calculated apart, in the same functional on a k-mesh, and lined up by the potential at its inner atoms. They are the bulk material's, and lack a thin layer's confinement, though a monolayer's are those of the lone sheet. A crystal's have r²SCAN's shift from spin–orbit coupling, which nothing else has, and a glass's lie in the tails of its bands. Against 10 measured levels of dangling bonds at Si and SiC under SiO₂, HSE06 was 0.58 eV off on average (28% of the gap). That failed our check, as it did no better between like cases than predicting no change. On Si its +1/0 levels were on average 0.31 eV too low (28%), and its 0/−1 levels 0.13 eV too high (12%). On SiC those of a C adatom over a second-layer C, which may not be the measured centre, were 2.01 eV too high (62%). Against 46 measured levels of main-group defects in bulk crystals, placed in the middle of such stacks' channels, HSE06 gave a value for 43, and was 0.13 eV off on average (7% of the gap). That missed our marks, but beat predicting no change between like cases. Against 24 measured levels of transition metals placed likewise, HSE06 was 0.18 eV off on average (13% of the gap). That passed our check. Against 9 measured levels in insulators, which are less surely assigned, HSE06 gave a value for 7, and was 0.54 eV off on average (8% of the insulator's calculated gap), mostly too low. That missed our marks, but beat predicting no change between like cases. Against 36 measured valence offsets at insulators, HSE06 was 0.73 eV off on average (36% of their size), mostly too low. That missed our marks, but beat predicting no change between like cases. HSE06's isotropic hyperfine couplings were a median of 22% from 9 measured ones. That missed our marks, but beat predicting no change between like cases. No vacancy was annealed. An ionic glass can close up around an ionised one, so charge +2 may reach lower forms, which would raise its levels. In two bulk cells of amorphous IGZO, anneals gained 0.5 to 0.9 eV, though much of that may have been the glass's own ageing."], "members": [{"member": "0%: a vacancy of O, 0.8 Å into the orthorhombic HfO₂ from interface 1, orthorhombic HfO₂(100) under amorphous Al₂O₃ (at O137, which was bonded to two Hf and one Al), from the valence edge of orthorhombic HfO₂", "HSE06": 1.79, "HISS": 1.52, "r²SCAN": 2.82}, {"member": "50%: a vacancy of O, 0.8 Å into the orthorhombic Hf₀.₅Zr₀.₅O₂ from interface 1, orthorhombic Hf₀.₅Zr₀.₅O₂(100) under amorphous Al₂O₃ (at O137, which was bonded to one Al, one Hf and one Zr), from the valence edge of orthorhombic Hf₀.₅Zr₀.₅O₂", "HSE06": 1.75, "HISS": 1.48, "r²SCAN": 2.74}], "agreement": {"margin": 0.05, "all methods": {"on_each_member's_sign": {"agree": 2, "disagree": 0}, "on_each_pair's_order": {"agree": 0, "disagree": 0, "too_close_to_tell": 1}}, "HISS against HSE06": {"on_each_member's_sign": {"agree": 2, "disagree": 0}, "on_each_pair's_order": {"agree": 0, "disagree": 0, "too_close_to_tell": 1}, "mean_difference": -0.27, "mean_absolute_difference_as_percent_of_the_mean_size": 15.3, "mean_absolute_difference_in_changes_between_members_as_percent_of_their_mean_size": null}, "r²SCAN against HSE06": {"on_each_member's_sign": {"agree": 2, "disagree": 0}, "on_each_pair's_order": {"agree": 0, "disagree": 0, "too_close_to_tell": 1}, "mean_difference": 1.01, "mean_absolute_difference_as_percent_of_the_mean_size": 57.1, "mean_absolute_difference_in_changes_between_members_as_percent_of_their_mean_size": null}}}, {"quantity": "the formation energy of charge 0, in eV, with atoms exchanged with their elements", "methods_and_checks": ["Plane-wave PAW DFT, with waves that fade out about a cutoff of 510 eV and end at 561, the one k-point (¼, ¼, ¼) and 0.01 eV of Gaussian smearing. The meta-GGA r²SCAN and the screened hybrid HSE06 each relaxed all the atoms, at a fixed lattice. Each cell is a periodic stack of 200 to 350 atoms or so, and a charge's images are corrected for in a model of layered dielectrics. Each charge has the lowest form that a search found near that site with the charge kept at the defect. Where a level lies outside the stack's gap, one of its charges is only metastable, and may lie several eV over a form that gives its carrier to the bands. A layer's band edges are calculated apart, in the same functional on a k-mesh, and lined up by the potential at its inner atoms. They are the bulk material's, and lack a thin layer's confinement, though a monolayer's are those of the lone sheet. A crystal's have r²SCAN's shift from spin–orbit coupling, which nothing else has, and a glass's lie in the tails of its bands. Against 10 measured levels of dangling bonds at Si and SiC under SiO₂, HSE06 was 0.58 eV off on average (28% of the gap). That failed our check, as it did no better between like cases than predicting no change. On Si its +1/0 levels were on average 0.31 eV too low (28%), and its 0/−1 levels 0.13 eV too high (12%). On SiC those of a C adatom over a second-layer C, which may not be the measured centre, were 2.01 eV too high (62%). Against 46 measured levels of main-group defects in bulk crystals, placed in the middle of such stacks' channels, HSE06 gave a value for 43, and was 0.13 eV off on average (7% of the gap). That missed our marks, but beat predicting no change between like cases. Against 24 measured levels of transition metals placed likewise, HSE06 was 0.18 eV off on average (13% of the gap). That passed our check. Against 9 measured levels in insulators, which are less surely assigned, HSE06 gave a value for 7, and was 0.54 eV off on average (8% of the insulator's calculated gap), mostly too low. That missed our marks, but beat predicting no change between like cases. Against 36 measured valence offsets at insulators, HSE06 was 0.73 eV off on average (36% of their size), mostly too low. That missed our marks, but beat predicting no change between like cases. HSE06's isotropic hyperfine couplings were a median of 22% from 9 measured ones. That missed our marks, but beat predicting no change between like cases. No vacancy was annealed. An ionic glass can close up around an ionised one, so charge +2 may reach lower forms, which would raise its levels. In two bulk cells of amorphous IGZO, anneals gained 0.5 to 0.9 eV, though much of that may have been the glass's own ageing."], "members": [{"member": "0%: a vacancy of O, 0.8 Å into the orthorhombic HfO₂ from interface 1, orthorhombic HfO₂(100) under amorphous Al₂O₃ (at O137, which was bonded to two Hf and one Al), from the valence edge of orthorhombic HfO₂", "HSE06": 6.44, "HISS": 6.88, "r²SCAN": 6.73}, {"member": "50%: a vacancy of O, 0.8 Å into the orthorhombic Hf₀.₅Zr₀.₅O₂ from interface 1, orthorhombic Hf₀.₅Zr₀.₅O₂(100) under amorphous Al₂O₃ (at O137, which was bonded to one Al, one Hf and one Zr), from the valence edge of orthorhombic Hf₀.₅Zr₀.₅O₂", "HSE06": 6.38, "HISS": 6.83, "r²SCAN": 6.64}], "agreement": {"margin": 0.05, "all methods": {"on_each_member's_sign": {"agree": 2, "disagree": 0}, "on_each_pair's_order": {"agree": 0, "disagree": 0, "too_close_to_tell": 1}}, "HISS against HSE06": {"on_each_member's_sign": {"agree": 2, "disagree": 0}, "on_each_pair's_order": {"agree": 0, "disagree": 0, "too_close_to_tell": 1}, "mean_difference": 0.445, "mean_absolute_difference_as_percent_of_the_mean_size": 6.9, "mean_absolute_difference_in_changes_between_members_as_percent_of_their_mean_size": 16.7}, "r²SCAN against HSE06": {"on_each_member's_sign": {"agree": 2, "disagree": 0}, "on_each_pair's_order": {"agree": 1, "disagree": 0}, "mean_difference": 0.275, "mean_absolute_difference_as_percent_of_the_mean_size": 4.3, "mean_absolute_difference_in_changes_between_members_as_percent_of_their_mean_size": 50.0}}}]}